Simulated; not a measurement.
{"formula": "AcMg2In2", "space_group": "I4/mmm", "property": "electric field gradients and quadrupole couplings", "method": {"name": "r²SCAN", "program": "dft", "known_error": "In our tests on 74 crystals, 83 quadrupole couplings of various elements lay typically 10% from the measured ones, and within 25% four times in five, though small ones can be far off."}, "notes": ["The gradients are for atoms at rest. Vzz is the tensor's principal value of largest size. A coupling is the size of eQVzz/h, for the isotope's tabulated quadrupole moment Q (Stone, IAEA, INDC(NDS)-0833, 2021).", "Spin–orbit coupling is left out, which can move the gradients at and beside In. In our tests it moved some heavy elements' by next to nothing, and Bi's in Bi₂Se₃ by over half.", "We haven't compared a gradient at Ac with measurement, so the known error doesn't cover it."], "caution": "Some of these results are doubtful; see the notes after them.", "values": {"sites": {"Ac": {"Vzz_1e21_V_per_m2": 12.9, "asymmetry": 0.0}, "Mg": {"Vzz_1e21_V_per_m2": -0.74, "asymmetry": 0.0, "isotope": "25Mg", "quadrupole_coupling_size_MHz": 3.56, "highest_NQR_line_MHz": 1.07}, "In": {"Vzz_1e21_V_per_m2": 2.87, "asymmetry": 0.0, "Vzz_axis": "along c (towards a neighbouring In)", "isotope": "115In", "quadrupole_coupling_size_MHz": 53.6, "highest_NQR_line_MHz": 8.93}}}, "structure": {"cell": {"a": 4.722, "c": 12.548}, "sites": [["Ac", "2a", 0, 0, 0], ["Mg", "4d", 0, 0.5, 0.25], ["In", "4e", 0, 0, 0.3873]], "relaxed_in": "r²SCAN", "starting_structure": "a guess, made by putting other elements into another crystal's structure, and relaxing or resizing it with learned potentials"}, "ground_state": {"method": "r²SCAN", "program": "dft", "energy_above_hull_meV_per_atom": 0, "magnetic_order": "none"}, "notes_on_the_results": {"notes": ["By Löwdin's projections, In's p orbital along the axis of Vzz holds 0.93 electrons, and the two across it 1.03 each on average. These counts move charge from anions to cations, so they compare only between sites with like neighbours, and to about 0.03 electron. In our tests an imbalance of under 0.2 electron followed the gradient poorly.", "At Ac and Mg, a coarser mesh of k-points may change the gradient by up to a quarter, or by 0.04 × 10²¹ V/m² where it is small.", "The remaining notes are on the crystal's structure and ground state.", "Learned potentials relaxed some other structures of this formula and put them higher, and DFT didn't calculate them, so one may still be lower."]}, "run_times": {"this_property": ["r²SCAN single point with electric field gradients (5 atoms, 3,087 k-points): 6 s on 16 vCPUs (AMD EPYC).", "r²SCAN single point with electric field gradients (5 atoms, 1,600 k-points): 11 s on 4 vCPUs (AMD EPYC).", "r²SCAN single point (5 atoms, 800 k-points): 10 s on 4 vCPUs (AMD EPYC).", "Together these used 3.0 vCPU-minutes."]}}